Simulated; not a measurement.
{"formula": "ZnTaO3F", "space_group": "P-1", "property": "Seebeck coefficient against doping and temperature", "of": {"carriers": "holes"}, "method": {"name": "Boltzmann equation at a constant relaxation time, on HSE06's bands with spin–orbit coupling, as our own script fitted them to its levels and r²SCAN's", "program": "The DFT code and BoltzTraP2 26.3.1", "known_error": "In our only tests with gaps over 1 eV in r²SCAN, on three oxides and TiCoSb, whose gaps reach 2.2 eV, it fell short of all 14 measured coefficients, typically by a third."}, "notes": ["BoltzTraP2 interpolated the bands from 401 k-points that symmetry leaves distinct, and misses further points near the edges by about 1 meV.", "Each mass is that of one parabolic band with as many holes and the same conductivity or Seebeck coefficient.", "The values without an axis are for grains of all orientations side by side. In so low a symmetry the axes are the conductivity's principal ones, which are found anew at each doping and temperature.", "While one sign of carrier conducts, the coefficient depends on how the relaxation time changes with energy, and not on its length. The second set of values has scattering in proportion to the density of states, which in doped crystals missed measurements by more, nearly always falling short, and sometimes had the wrong sign.", "Doping only moves the Fermi level in the static crystal's bands, which is crude at 10²¹ per cm³. Phonon drag and polarons are left out, and whether the crystal can be so doped or so heated isn't calculated.", "The remaining notes are on the crystal's structure and ground state.", "In a wide-gap oxide of Ti, V, Nb, Ta, Mo or W, the gap in r²SCAN is typically 0 to 15% below the measured edge of absorption, by our tests."], "caution": "Some of these results are doubtful; see the notes after them.", "values": {"net_doping_per_cm3": [1e+18, 1e+19, 1e+20, 1e+21], "seebeck_coefficient_microvolt_per_K": {"300 K": [698, 500, 308, 143], "600 K": [801, 603, 405, 214], "900 K": [853, 654, 456, 261]}, "seebeck_coefficient_with_scattering_by_density_of_states_microvolt_per_K": {"300 K": [598, 401, 208, 53], "600 K": [719, 521, 324, 141], "900 K": [788, 590, 393, 202]}, "seebeck_coefficient_by_axis_microvolt_per_K": {"best conducting": {"300 K": [681, 483, 292, 144], "600 K": [797, 598, 401, 209], "900 K": [849, 651, 453, 259]}, "second": {"300 K": [703, 505, 310, 129], "600 K": [790, 592, 394, 209], "900 K": [856, 657, 460, 267]}, "third": {"300 K": [726, 528, 335, 163], "600 K": [823, 624, 426, 227], "900 K": [854, 656, 457, 257]}}, "conductivity_over_relaxation_time_1e18_per_ohm_m_s": {"300 K": [0.0085, 0.085, 0.82, 6.6], "600 K": [0.0049, 0.049, 0.49, 4.4], "900 K": [0.0036, 0.035, 0.35, 3.3]}, "conductivity_over_relaxation_time_by_axis_1e18_per_ohm_m_s": {"best conducting": {"300 K": [0.011, 0.11, 1.0, 7.9], "600 K": [0.0059, 0.059, 0.58, 5.2], "900 K": [0.0041, 0.041, 0.41, 3.8]}, "second": {"300 K": [0.0094, 0.094, 0.91, 7.0], "600 K": [0.0051, 0.051, 0.5, 4.5], "900 K": [0.0036, 0.036, 0.36, 3.4]}, "third": {"300 K": [0.0054, 0.054, 0.53, 4.7], "600 K": [0.0039, 0.039, 0.38, 3.5], "900 K": [0.0029, 0.029, 0.29, 2.7]}}, "fermi_level_below_the_valence_band_top_eV": {"300 K": [-0.14, -0.08, -0.02, 0.05], "600 K": [-0.37, -0.25, -0.13, 0.0], "900 K": [-0.61, -0.43, -0.25, -0.07]}, "conductivity_mass_in_electron_masses": {"300 K": [3.3, 3.3, 3.4, 4.3], "600 K": [5.7, 5.7, 5.8, 6.4], "900 K": [7.9, 7.9, 8.0, 8.5]}, "seebeck_mass_in_electron_masses": {"300 K": [4.9, 4.9, 5.0, 5.7], "600 K": [5.4, 5.4, 5.4, 5.4], "900 K": [5.4, 5.4, 5.4, 5.4]}, "highest_power_factor_over_relaxation_time_1e10_W_per_m_K2_s": {"300 K": 14, "600 K": 20, "900 K": 23}, "doping_at_that_power_factor_per_cm3": {"300 K": 9e+20, "600 K": 1e+21, "900 K": 1e+21}, "seebeck_coefficient_at_that_power_factor_microvolt_per_K": {"300 K": 153, "600 K": 214, "900 K": 261}, "gap_of_these_bands_eV": 6.0}, "structure": {"cell": {"a": 3.788, "b": 6.655, "c": 6.503, "alpha": 69.05, "beta": 88.51, "gamma": 87.3}, "sites": [["Zn", "2i", 0.1253, 0.3488, 0.2076], ["Ta", "2i", 0.2494, 0.1603, 0.7856], ["O", "2i", 0.212, 0.384, 0.9021], ["O", "2i", 0.2431, 0.3097, 0.4955], ["O", "2i", 0.2504, 0.9191, 0.1417], ["F", "2i", 0.2679, 0.8665, 0.739]], "relaxed_in": "r²SCAN", "starting_structure": "a calculated one from the Open Quantum Materials Database"}, "ground_state": {"method": "r²SCAN", "program": "dft", "energy_above_hull_meV_per_atom": 33, "magnetic_order": "none"}, "notes_on_the_results": {"notes": ["The bands are r²SCAN's, corrected by a fit to HSE06's own levels at 62 k-points. Near the edges the fit misses a point that is left out of it by about 8 meV, on average.", "The bands have a gap of 6.00 eV, against a gap of 4.72 eV in r²SCAN with spin–orbit coupling.", "Within 0.3 eV of their top, the valence bands have maxima at a point near k = (0.47, −0.35, 0.13) (2 valleys), at the zone-boundary point k = (0.5, 0.5, 0.5) (one valley, 0.04 eV lower), at a point near k = (0.33, 0.05, 0.1) (2 valleys, 0.06 eV lower), at the zone-boundary point k = (0, 0.5, 0) (one valley, 0.10 eV lower) and further off at other points. Here k is in the reciprocal axes of the conventional cell. Near the valence band's top the fit misses one of HSE06's own levels by 48 meV, so a valley there may be only the fit's, and the holes' masses and coefficients may be well off. Valleys with a barrier of under 15 meV between them count as one.", "The highest power factor is sought among the dopings of 10¹⁷ to 10²¹ per cm³ that give the coefficient the carriers' own sign, and leave the Fermi level within 0.5 eV of the gap. At 600 and 900 K it is still rising at one of those limits."]}, "run_times": {"this_property": ["r²SCAN+SOC single point with band energies, 6 runs (12 atoms, 54 k-points): from 16 s (bands at 16 k-points) to 36 s (bands at 102 k-points) on 16 vCPUs, summing to 2.5 min.", "Gaussian-process model of a hybrid's correction to the bands, 4 runs: 2 to 4 s each on 4 vCPUs (AMD EPYC), summing to 11 s.", "HSE06+SOC single point with band energies, 3 runs (12 atoms, 30 k-points, light settings): from 87 s to 1.9 min (both of those: bands at 14 k-points) on 16 vCPUs (Intel Xeon), summing to 5.0 min.", "BoltzTraP2, band interpolation and Boltzmann transport (12 atoms, 12 bands, 401 irreducible k-points): 9 s on 4 vCPUs (AMD EPYC).", "BoltzTraP2, band interpolation and search for valleys (12 atoms, 12 bands, 401 irreducible k-points): 3 s on 4 vCPUs (AMD EPYC).", "Together these used 2.0 vCPU-hours."]}}